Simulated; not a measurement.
{"material": "amorphous As₄₅In₁₅Se₄₀", "family": "infrared chalcogenide glasses", "design": {"base": "As", "second": "Se", "second_percent": 40, "third": "In", "third_percent": 15, "fourth": null, "fourth_percent": 0}, "nominal_atomic_percent": {"As": 45.0, "In": 15.0, "Se": 40.0}, "method": "One cell of this glass, which learned potentials quenched from the melt and DFT then relaxed. One cell's values scatter about the glass's. The melts were cooled under a load, which was chosen to bring six trial glasses near their measured densities. So fast a quench leaves more disorder than a real glass has, and the composition may really crystallise or unmix. VASP then calculated the cells in r²SCAN+rVV10 at one k-point, without spin. A cell counts as relaxed if no force is over 0.15 eV/Å. A learned potential proposes how the ions follow a strain or a field, and directions in which it slides are pinned. That can leave one cell's modulus a fifth too high. The moduli are Voigt's averages, an upper bound. Neighbours are counted within 0.4 Å of the sum of their covalent radii but not across four-membered rings, and their means are over the atoms. The mean bond length averages each kind of bond's median. The formation energy is from the elements' crystals and molecules, whose runs had their own cutoff and k-meshes, with no correction. The electrons' responses are plain r²SCAN's. The spectrum is of independent electrons on a finer mesh, with the empty bands raised by HSE06's shift. Tauc's line is fitted where α is 100,000 to 400,000 per cm. The index is at 1550 nm, from that spectrum alone. The index leaves out the defects' absorption, below the Tauc gap or under 0.25 eV in r²SCAN. A nearly gapless cell's index can be a fifth from the others'.", "check_against_measurements": {"summary": "Against measurements on chalcogenide films and glasses, this method's mean error, and its root-mean-square error in a change, were: density 3% low and 4% (32 cases, and 1 with no value); Young's modulus 14% low and 20% (32 cases); index 7% high and 11% (18 cases); dielectric constant κ 4% high and 24% (8 cases, and 2 with no value); Tauc gap 22% low and 29% (27 cases). Over amorphous materials of all sorts, they were 1% high and 2% for 50 bond lengths, and 1% high and 13% for 53 coordination numbers. Between like materials the Tauc gap did no better than predicting no change. There were too few cases to judge dielectric constant κ. No formation energy or thermal conductivity was compared.", "properties": {"density": {"bar": "met", "least_change_taken_as_resolved": "10%"}, "Young's modulus": {"bar": "missed, with an error in a change of 20%, against a bar of 13% and 44% for predicting no change", "least_change_taken_as_resolved": "22%"}, "refractive index": {"bar": "missed, with an error in a change of 11%, against a bar of 3.5% and 22% for predicting no change", "least_change_taken_as_resolved": "13%"}, "mean bond length": {"bar": "missed, with an error in a change of 2.7% among films, against a bar of 2% and 22% for predicting no change", "least_change_taken_as_resolved": "4%"}, "mean coordination number": {"bar": "missed, with an error in a change of 13% (15% among films), against a bar of 10% and 69% for predicting no change", "least_change_taken_as_resolved": "17%"}}, "failed": {"Tauc gap, between like materials": "an error in a change of 29%, against a bar of 9% and 24% for predicting no change"}}, "atoms_in_the_cell": {"As": 45, "In": 15, "Se": 40}, "density_g_per_cm3": 5.048, "youngs_modulus_gpa": 25.248, "mean_coordination": 3.02, "mean_bond_length_angstrom": 2.572, "formation_energy_ev_per_atom": -0.158, "static_dielectric_constant": 17.797, "refractive_index": 3.293, "tauc_gap_ev": 1.212, "bulk_modulus_gpa": 22.335, "shear_modulus_gpa": 9.625, "electronic_dielectric_constant": 10.39, "hse06_gap_between_levels_at_gamma_ev": 1.101, "failures": [], "structure_from_the_learned_potential": {"cubic_cell_side_angstrom": 14.024, "positions_angstrom": {"As": [[3.024, 2.153, 11.299], [1.875, 6.434, 3.677], [8.09, 13.436, 5.48], [13.199, 0.03, 13.914], [2.874, 1.593, 0.668], [0.88, 13.398, 6.54], [7.659, 13.552, 11.447], [5.219, 12.68, 2.84], [5.535, 4.124, 13.96], [13.132, 7.548, 2.669], [4.841, 2.188, 7.819], [6.928, 1.26, 0.524], [13.307, 0.992, 11.614], [10.691, 13.736, 13.642], [10.23, 2.73, 12.178], [6.256, 0.887, 2.888], [2.393, 9.707, 3.023], [8.018, 6.829, 0.783], [2.861, 9.751, 6.723], [1.131, 4.119, 3.136], [7.309, 11.669, 3.724], [7.554, 12.961, 13.903], [8.685, 9.056, 6.173], [12.289, 10.941, 1.268], [1.374, 7.841, 1.698], [13.835, 4.344, 1.028], [5.313, 2.104, 10.294], [5.221, 12.389, 0.387], [12.599, 2.096, 1.173], [10.903, 0.553, 11.192], [13.874, 7.084, 4.982], [2.879, 3.709, 7.59], [8.173, 11.142, 11.155], [4.162, 2.122, 2.688], [12.619, 3.371, 11.912], [4.962, 4.531, 2.345], [13.137, 4.682, 4.553], [0.975, 13.142, 2.954], [12.021, 5.346, 2.402], [2.673, 13.179, 4.796], [4.746, 0.573, 13.489], [0.537, 9.419, 12.663], [10.157, 2.048, 0.546], [1.639, 3.533, 9.709], [3.122, 3.713, 13.313]], "In": [[4.061, 10.773, 12.581], [4.597, 5.674, 7.837], [5.74, 8.672, 4.317], [10.435, 6.243, 7.622], [13.26, 6.937, 10.381], [10.662, 13.662, 8.292], [2.452, 12.045, 9.444], [7.714, 4.751, 11.335], [7.403, 5.563, 5.294], [11.397, 13.488, 3.981], [9.707, 2.625, 6.862], [12.307, 3.445, 9.269], [10.679, 8.357, 13.009], [10.791, 10.006, 8.876], [2.937, 7.906, 10.005]], "Se": [[8.401, 0.857, 8.214], [11.781, 10.869, 12.931], [13.078, 5.678, 8.063], [12.823, 1.679, 3.475], [1.924, 11.476, 1.462], [2.298, 0.335, 8.315], [3.052, 1.578, 4.751], [9.266, 1.149, 4.34], [11.228, 8.883, 2.102], [13.274, 7.31, 13.085], [9.986, 4.758, 5.378], [10.109, 12.182, 5.954], [0.447, 9.296, 10.259], [5.547, 13.702, 10.29], [8.359, 9.073, 0.051], [12.318, 12.007, 9.332], [6.095, 9.94, 11.231], [0.843, 11.088, 7.399], [8.41, 11.101, 8.781], [9.742, 4.245, 9.189], [5.994, 10.884, 5.604], [4.873, 6.423, 5.305], [7.18, 4.158, 2.977], [2.046, 12.256, 11.959], [8.297, 7.941, 4.014], [12.219, 1.677, 7.32], [6.618, 3.885, 7.495], [1.585, 5.623, 10.923], [13.508, 11.81, 4.249], [1.96, 7.68, 7.457], [2.873, 8.417, 12.752], [5.857, 6.502, 13.608], [7.911, 7.272, 7.572], [11.118, 8.659, 6.538], [5.252, 6.712, 10.03], [4.195, 10.202, 8.727], [4.466, 8.967, 2.068], [10.673, 7.861, 10.34], [10.365, 12.225, 1.94], [9.733, 5.796, 13.461]]}}, "structure_relaxed_by_dft": {"cubic_cell_side_angstrom": 13.95, "positions_angstrom": {"As": [[2.966, 2.131, 11.189], [1.916, 6.514, 3.672], [7.991, 13.3, 5.463], [13.149, 0.011, 13.825], [2.757, 1.545, 0.652], [0.874, 13.285, 6.502], [7.61, 13.544, 11.348], [5.209, 12.509, 2.844], [5.399, 4.104, 13.786], [12.96, 7.486, 2.724], [4.812, 2.15, 7.721], [6.785, 1.284, 0.534], [13.326, 1.074, 11.539], [10.664, 13.756, 13.493], [10.193, 2.829, 12.154], [6.173, 0.826, 2.91], [2.277, 9.688, 3.013], [7.879, 6.916, 0.875], [2.91, 9.61, 6.631], [1.287, 4.162, 3.126], [7.345, 11.517, 3.665], [7.502, 12.945, 13.797], [8.657, 8.997, 6.099], [12.16, 10.862, 1.295], [1.235, 7.818, 1.669], [13.884, 4.368, 1.03], [5.266, 2.154, 10.196], [5.195, 12.278, 0.375], [12.667, 2.106, 1.163], [10.904, 0.712, 11.069], [13.81, 7.104, 5.0], [2.864, 3.717, 7.495], [8.14, 11.113, 11.098], [4.092, 2.081, 2.672], [12.601, 3.432, 11.922], [4.949, 4.512, 2.268], [13.208, 4.612, 4.588], [1.009, 13.126, 2.978], [11.989, 5.208, 2.464], [2.732, 13.113, 4.802], [4.633, 0.532, 13.417], [0.482, 9.42, 12.613], [10.236, 2.078, 0.613], [1.612, 3.534, 9.607], [2.959, 3.674, 13.225]], "In": [[4.086, 10.614, 12.536], [4.613, 5.689, 7.797], [5.69, 8.557, 4.258], [10.385, 6.209, 7.594], [13.177, 6.874, 10.359], [10.663, 13.567, 8.224], [2.486, 11.908, 9.37], [7.599, 4.765, 11.325], [7.391, 5.46, 5.221], [11.309, 13.517, 3.974], [9.641, 2.606, 6.842], [12.251, 3.413, 9.241], [10.556, 8.307, 12.972], [10.804, 9.944, 8.82], [2.977, 7.877, 10.008]], "Se": [[8.366, 0.789, 8.181], [11.67, 10.789, 12.864], [13.031, 5.646, 8.022], [12.791, 1.788, 3.513], [1.864, 11.46, 1.448], [2.264, 0.3, 8.306], [2.942, 1.612, 4.738], [9.123, 1.166, 4.329], [11.058, 8.851, 2.178], [13.156, 7.288, 13.074], [10.011, 4.74, 5.338], [10.065, 12.098, 5.915], [0.423, 9.247, 10.205], [5.486, 13.662, 10.228], [8.223, 9.118, 0.037], [12.36, 11.947, 9.279], [6.08, 9.879, 11.053], [0.884, 10.956, 7.306], [8.408, 11.03, 8.72], [9.688, 4.191, 9.159], [6.049, 10.748, 5.593], [4.826, 6.298, 5.214], [7.179, 4.117, 2.844], [2.046, 12.108, 11.885], [8.255, 7.83, 3.932], [12.194, 1.667, 7.241], [6.627, 3.846, 7.422], [1.604, 5.571, 10.877], [13.392, 11.804, 4.205], [2.086, 7.538, 7.467], [2.816, 8.316, 12.72], [5.729, 6.502, 13.567], [7.843, 7.217, 7.489], [11.102, 8.604, 6.474], [5.255, 6.576, 10.092], [4.28, 10.115, 8.607], [4.333, 8.892, 2.046], [10.57, 7.794, 10.302], [10.288, 12.257, 1.906], [9.607, 5.817, 13.556]]}}, "run_times": ["melt and quench on a learned NEP in LAMMPS, and an anneal on PET-MAD-S 1.6, 6 runs (100 atoms): 1,106 to 1,192 s each on 4 vCPUs (AMD EPYC).", "r²SCAN+rVV10 relaxation in VASP, 6 runs (100 atoms): 365 to 1,096 s each on 16 vCPUs (AMD EPYC).", "r²SCAN response to a field in VASP, 4 runs (100 atoms): 1,203 to 2,266 s each on 16 vCPUs (AMD EPYC, Intel Xeon).", "r²SCAN+rVV10 force constants in VASP, 4 runs (100 atoms): 610 to 704 s each on 16 vCPUs (AMD EPYC).", "r²SCAN+rVV10 elastic constants in VASP, 6 runs (100 atoms): 802 to 1,045 s each on 16 vCPUs (AMD EPYC, Intel Xeon).", "HSE06 levels in VASP, 4 runs (100 atoms): 132 to 209 s each on 16 vCPUs (AMD EPYC, Intel Xeon).", "r²SCAN optical spectrum in VASP, 4 runs (100 atoms): 461 to 568 s each on 16 vCPUs (AMD EPYC, Intel Xeon)."]}